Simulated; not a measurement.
{"property": "binding of a point defect to a dislocation", "host": "GaAs", "host_structure": "zinc-blende", "dislocation": "Frank partial of vacancy type", "burgers_vector": "1/3⟨111⟩, 3.27 Å long", "line": "⟨110⟩", "fault_plane": "{111}", "core": "Ga core", "form": "a bonding that the learned potential proposed, split or spread over 8 Å", "defect": "Be in place of Ga", "series": ["Substitutes for Ga, and its vacancy, at the Frank partial of vacancy type (Ga core) in GaAs, by defect", "Be in place of Ga at the dislocations of GaAs, by dislocation"], "definition": "The defect's energy in the perfect crystal less that at its best place found at the core, each over the same cell without it, so that a positive value means attraction. The defect is defined by the atoms added and removed, and may take any shape. The main value has the Fermi level at the middle of each method's own gap, and on each side the charge that HSE06 makes stable there, among those found. The cores' own bands keep their filling.", "cell": "A periodic cell of 616 atoms, 16.0 Å long along the line, has two straight dislocations of opposite sign, joined by a ribbon of intrinsic stacking fault. Each lies 18 Å from the nearest other, and the cell was strained to cancel its mean stress, except along the line. The two cores are chemically unlike, and can carry opposite charges, which shifts each one's electrostatic potential. One dislocation takes the defect.", "method": "Plane-wave PAW DFT in our DFT code, at 0 K, with no vibrations or spin–orbit coupling. Every run has a cutoff of 330 eV (the middle of its fade, and below the program's default for many elements), with our DFT code's larger frozen core for As, and Gaussian smearing of 0.01 eV. r²SCAN relaxed the structures, at its own lattice. The values in HSE06 and a dielectric-dependent r²SCAN hybrid (8.6% exact exchange, which is 1/ε∞ in r²SCAN) are single points on those. Each supercell's energy follows our DFT code's search for lower electronic states, magnetic ones included. The reference is a perfect supercell of 576 atoms with the same length along the line. Forces are under 0.02 eV/Å, at the k-point (¼, ¼, ¼). Charged cells have Kumagai and Oba's correction, with r²SCAN's static permittivity (a mean of 13.7), and the two cells are aligned by the potential at the atoms farthest from the cores. A charge counts only where our own test finds its carriers bound to the defect, and not spread through the cell or along a core. A carrier that only a hybrid's own relaxation would trap is missed.", "search": "At the core the learned potential PET-MAD made 62 relaxations, from unlike sites and from random leaps. At each charge of the main search another learned potential relaxed 42 starts. DFT relaxed 21 structures: the lowest of those and some sites picked for their strain or bonding, and at other charges its own lowest and some with a bond opened. The perfect crystal was searched likewise, with 3 in DFT.", "known_errors": "This kind of calculation missed its small check against measurements. In Si, r²SCAN binds neutral O 44% and neutral B 90% more strongly than measured, and neutral Au 53% more weakly, though measurements average over sites. A weaker check of sites, mostly against images of nitride alloys, passed with 9 of 10: in eight cases in GaN, AlN and diamond (four from one experiment) r²SCAN puts the solute on the observed side of the core, as its size alone would, and in GaN it picks the dislocation that gathers more Al, but not the one that gathers more Mg. Binding energies in other hosts, and the charge levels, are unchecked. In 15 repeats, a cell with 1.8 times the atoms changed r²SCAN's binding by 0.025 eV (3%) on average, and by up to 0.08 eV (20%) for a charged dopant in GaAs. In 5, a longer line changed it by 0.016 eV (1%) on average. In 29 random cases, two searches from different seeds, one twice as wide and neither with exchanges of atoms, gave main values within 0.05 eV in 25. For a vacancy and an interstitial in SiC they differed by 0.6 and 0.7 eV (19 and 66%). In 6 cases the energy at some charge differed by over 0.1 eV, so the other charges and the levels are less sure. On 67 bindings in 14 semiconductors, r²SCAN in VASP differed by 0.024 eV (2%) on average, and at most by 0.18 eV (43%), for Cu in InP. That leaves out five in which VASP ended in another spin state, and those in which it gave no value. In 58 tests of r²SCAN, PBEsol and RPBE on small cells, these settings gave forces within 0.5% of those at 600 eV with the default cores.", "doubts": ["A charged defect's binding here includes the electrostatic potential of a charged line, which depends on the distance to the other core, and in a real crystal on its screening."], "charge": {"at_the_core": -1, "in_the_perfect_crystal": -1}, "binding_energy_eV": {"r²SCAN": 0.13, "HSE06": 0.14, "dielectric-dependent r²SCAN hybrid": 0.15}, "agreement": "All find attraction. They span 0.02 eV, or 14% of their mean size.", "by_charge": {"+3": {"r²SCAN at the core": "leaves holes in a band", "r²SCAN in the perfect crystal": "not calculated"}, "+1": {"r²SCAN at the core": "3 As at 2.15–2.21 Å, 0.0 μB", "r²SCAN in the perfect crystal": "leaves holes in a band"}, "0": {"r²SCAN at the core": "3 As at 2.18–2.24 Å, 1.0 μB, and metastable, as freeing carriers to a band gains 0.16 eV", "r²SCAN in the perfect crystal": "leaves holes in a band"}, "−1": {"r²SCAN at the core": "4 As at 2.19–2.43 Å, 0.0 μB", "r²SCAN in the perfect crystal": "4 As at 2.29 Å, 0.0 μB", "binding_eV": {"r²SCAN": 0.13, "HSE06": 0.14}}}, "charge_levels": {"about": "Transitions between the charges that count, in eV above the perfect crystal's valence edge, so with no shallow, hydrogen-like ones. HSE06 has only the charges that r²SCAN makes stable in or near its gap, at the core or in the crystal. The core's are given only within the window in which the clean core stays neutral, as judged by the clean array's bands and by opening a bond to trap two carriers.", "r²SCAN": {"crystal's_gap": 0.96, "in_the_perfect_crystal": "none found", "window": [0.09, 0.85], "at_the_core": {"+1/−1": 0.22}, "binding_eV_with_the_Fermi_level_at_the_window's_ends": [0.39, 0.13]}, "HSE06": {"crystal's_gap": 1.36, "in_the_perfect_crystal": "none found", "window": [0.1, 1.22], "at_the_core": {"+1/−1": 0.44}, "binding_eV_with_the_Fermi_level_at_the_window's_ends": [0.83, 0.14]}}, "by_place": {"about": "r²SCAN's binding at each unlike place that it relaxed, with the charge −1 there and in the perfect crystal.", "columns": ["x from the core's middle (Å)", "y", "the clean site's volume (% over the crystal's)", "nearest atoms", "binding (eV)"], "rows": [[-2.4, 0.2, -3.2, "4 As at 2.19–2.43 Å", 0.13], [-2.4, 0.2, -3.2, "4 As at 2.19–2.43 Å", 0.13], [-3.5, 3.4, -3.2, "4 As at 2.23–2.27 Å", 0.08], [-6.7, 13.2, -0.2, "4 As at 2.28–2.30 Å", 0.04, "between the dislocations"], [-3.6, 3.4, -5.7, "4 As at 2.21–2.27 Å", 0.01], [5.3, -1.6, 13.6, "4 As at 2.29–2.59 Å", -0.1], [-0.2, 3.3, -2.9, "3 As + 1 Ga at 2.21–2.35 Å", -0.33], [0.6, -0.1, 9.4, "3 As + 1 Ga at 2.21–2.61 Å", -0.37]]}, "structures_in_r²SCAN": {"about": "Of the main states. Atoms are given in Å from the guest, with z along the line, and at the core y normal to {111}. The crystal's nearest neighbours are 2.45 Å apart. A Löwdin charge depends on its basis, and suits only a comparison of the two places.", "clean_core": {"period_ang": 8.02, "in_8.02_ang_of_line": {"rings_of_3_4_5_or_7_atoms": {"4": 2, "5": 7, "7": 6}, "atoms_without_their_four_usual_neighbours": {"As bonded to 5 Ga": 2, "Ga bonded to 3 As and 1 Ga": 6}}, "shortest_and_longest_bonds_ang": {"Ga–As": [2.38, 2.72], "Ga–Ga": [2.4, 2.47]}, "least_and_greatest_bond_angle_deg": [75, 157]}, "at_the_core": {"ang_from_the_core's_middle": 2.4, "side": "the extra half-plane's (compressed)", "clean_site's_Voronoi_volume_percent_over_the_crystal's": -3.2, "clean_site's_neighbours": {"As": 4}, "electron's_potential_energy_at_the_clean_site_over_the_far_atoms'_eV": -0.09, "nearest_atoms": "4 As at 2.19–2.43 Å", "ang_off_its_site": 0.04, "host_atoms_that_moved_over_0.3_bonds": 0, "Lowdin_charge_e": 1.38, "moment_added_to_the_cell_muB": 0.0, "charge_correction_eV": 0.05, "atoms": ["Be 0.00 0.00 0.00", "As -0.01 2.19 0.00", "As -2.10 -0.83 0.00", "As 1.26 -0.69 1.95", "As 1.24 -0.69 -1.97", "Ga 3.03 -0.46 -0.03", "Ga 2.15 3.02 0.72", "Ga -1.16 3.09 1.94", "Ga 0.99 -3.13 2.00", "Ga -1.08 3.13 -1.95", "Ga 0.99 -3.13 -2.02", "Ga -3.35 -0.05 -1.94", "Ga -3.38 -0.06 1.95", "Ga -0.05 0.01 3.99", "Ga -2.37 -3.25 0.00", "Ga -0.06 0.01 -4.03"]}, "in_the_perfect_crystal": {"nearest_atoms": "4 As at 2.29 Å", "ang_off_its_site": 0.0, "host_atoms_that_moved_over_0.3_bonds": 0, "Lowdin_charge_e": 1.36, "moment_added_to_the_cell_muB": 0.0, "charge_correction_eV": 0.05, "atoms": ["Be 0.00 0.00 0.00", "As 0.00 2.29 0.00", "As -2.16 -0.76 0.00", "As 1.08 -0.76 -1.87", "As 1.08 -0.76 1.87", "Ga -3.42 -0.02 -1.95", "Ga -1.12 3.23 -1.95", "Ga -2.30 -3.20 0.00", "Ga -3.42 -0.02 1.96", "Ga -1.12 3.24 1.96", "Ga 1.15 -3.20 -1.99", "Ga 1.15 -3.20 1.99", "Ga 2.26 3.24 0.00", "Ga 3.41 -0.02 -1.99", "Ga 3.41 -0.02 1.99", "Ga 0.03 -0.02 -3.95", "Ga 0.03 -0.02 3.95"]}}, "run_times": ["r²SCAN relaxation of the host alone in the dipole's cell, with a search for lower electronic states, in our DFT code (616 atoms): 56 s on one H200.", "a search of a defect's sites and shapes, with the learned potential PET-MAD, 2 runs (576 to 616 atoms): 124 to 125 s each on 16 vCPUs (Intel Xeon).", "r²SCAN relaxation of the defect in the dipole's cell, with a search for lower electronic states, in our DFT code, 21 runs (616 atoms): 53 to 149 s each on one H100.", "relaxations with a learned potential, and not DFT, 7 runs (576 to 616 atoms): 4 to 8 s each on one shared H100.", "r²SCAN relaxation of the host after the guest has left, in the dipole's cell, with a search for lower electronic states, in our DFT code, 2 runs (616 atoms): 62 to 70 s each on one H100.", "HSE06 single point of the defect in the dipole's cell, with a search for lower electronic states, in our DFT code, 3 runs (616 atoms): 121 to 124 s each on one H100.", "HSE06 single point of the host alone in the dipole's cell, with a search for lower electronic states, in our DFT code (616 atoms): 108 s on one H200.", "r²SCAN relaxation of carriers that the clean core traps, in the dipole's cell, with a search for lower electronic states, in our DFT code, 2 runs (616 atoms): 59 to 102 s each on one H200.", "HSE06 single point of carriers that the clean core traps, in the dipole's cell, with a search for lower electronic states, in our DFT code (616 atoms): 102 s on one H200.", "dielectric-dependent r²SCAN hybrid single point of the defect in the dipole's cell, with a search for lower electronic states, in our DFT code (616 atoms): 160 s on one H100.", "dielectric-dependent r²SCAN hybrid single point of the host alone in the dipole's cell, with a search for lower electronic states, in our DFT code (616 atoms): 134 s on one H200.", "r²SCAN relaxation of the host alone in the perfect supercell, with a search for lower electronic states, in our DFT code (576 atoms): 41 s on one H100.", "r²SCAN relaxation of the defect in the perfect supercell, with a search for lower electronic states, in our DFT code, 3 runs (576 atoms): 48 to 88 s each on one H200.", "HSE06 single point of the defect in the perfect supercell, with a search for lower electronic states, in our DFT code (576 atoms): 93 s on one H200.", "HSE06 single point of the host alone in the perfect supercell, with a search for lower electronic states, in our DFT code (576 atoms): 87 s on one H200.", "dielectric-dependent r²SCAN hybrid single point of the defect in the perfect supercell, with a search for lower electronic states, in our DFT code (576 atoms): 117 s on one H200.", "dielectric-dependent r²SCAN hybrid single point of the host alone in the perfect supercell, with a search for lower electronic states, in our DFT code (576 atoms): 114 s on one H200."]}